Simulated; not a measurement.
{"formula": "SiC", "space_group": "F-43m", "property": "a dopant's or impurity's charge states, levels and formation energy", "of": {"defect": "As on C's site"}, "series": ["Guests on C's site in SiC (F-43m)", "As on C's site in different crystals"], "results": {"r²SCAN": {"method": {"name": "r²SCAN supercell at one k-point, searched from several starting structures in PBEsol, corrected for its size, and set against HSE06's band edges, with the energies of the states that are stable or nearly so from a larger supercell of 144 atoms", "program": "VASP 6.6.1 for the supercells and the alignment of the band edges, and our DFT code for the host's permittivities, gap in HSE06 and competing phases, with our own scripts for the search, the relaxations and the size correction", "known_error": "As it's run here, 16 levels of single donors were 0.12 eV from measured ones on average, or 39% of their mean depth. It gave no value for 4 more, which may be the harder ones. The tests of the method as it's run here weren't blind: the calculation, and our rules for which values count, were refined after results on those cases had been seen, though nothing was fitted to them. With earlier builds and no larger supercell, a blind test missed our pass mark on 20 donors, whose depths were 0.15 eV from measured ones on average (75% of the mean depth). Formation energies were checked only for 8 interstitial 3d metals in Si, and were 0.43 eV (16%) from measured ones on average, and mostly too low.", "formation_energies": "They are VASP's, all lowered by 0.05 eV, which is our DFT code's difference from it on single points at a charge of +1, each with its own elements. That is because VASP's PAW files here are lighter."}, "values": {"host_band_gap_in_HSE06_eV": 2.23, "stable_charges": [1, 0], "further_charges_may_be_stable": true, "transition_levels": [{"charges": "+1/0", "rests_on": "a hydrogen-like model with r²SCAN's band mass", "above_valence_band_eV": 2.19, "below_conduction_band_eV": 0.04, "kind": "shallow donor"}], "formation_energy_with_fermi_level_at_valence_band_top_eV": {"+1": 1.18, "0": 3.36}, "formation_energy_with_fermi_level_in_mid_gap_eV": 2.29, "growth_for_these_energies": {"favours_the_defect": "most", "chemical_potentials_from_elements_at_0_K_eV": {"As": -0.09, "C": -0.43}, "in_equilibrium_with": ["solid SiAs (structure by analogy)"]}}, "bader_charges": {"method": "Bader's partition of r²SCAN's density in our DFT code, on VASP's structures and spins, in units of e. They are usually much smaller than formal charges.", "by_the_cell's_charge": {"+1": {"guest": -2.04, "atom_that_it_replaces": -2.89, "nearest_neighbours": [{"element": "Si", "count": 4, "mean_charge": 2.82, "in_the_perfect_crystal": 2.89}]}}}, "second_code": {"method": "Our DFT code repeated the stable states in r²SCAN as single points on VASP's structures and spins, with its own PAW files and its own energies of the elements. It then searched each for a lower electronic state, with the spin free and the atoms held. The structures, the band edges, any change in a larger supercell and any hydrogen-like estimate are taken from the first calculation, so those aren't checked.", "formation_energy_from_the_elements_in_mid_gap": {"VASP_eV": 2.68, "dft_eV": 2.64, "difference_as_percent": -1.7}, "search_by_charge": {"+1": "It found no state more than 0.05 eV lower."}}}, "HSE06": {"method": {"name": "HSE06 supercell at one k-point, with the atoms relaxed from where r²SCAN left them after a search in PBEsol, and corrected for its size, with r²SCAN's changes of energy in a larger supercell of 144 atoms", "program": "Our DFT code, after the semilocal runs in VASP 6.6.1, with our own scripts for the search, the relaxations and the size correction", "known_error": "As it's run here, 19 levels of single donors were 0.10 eV from measured ones on average, or 32% of their mean depth. It gave no value for 1 more, which may be the harder ones. The tests of the method as it's run here weren't blind: the calculation, and our rules for which values count, were refined after results on those cases had been seen, though nothing was fitted to them. With an earlier build of VASP, no larger supercell and the atoms held, a blind test missed our pass mark on 20 donors, whose depths were 0.13 eV from measured ones on average (59% of the mean depth)."}, "values": {"host_band_gap_eV": 2.23, "stable_charges": [1, 0], "further_charges_may_be_stable": true, "transition_levels": [{"charges": "+1/0", "rests_on": "a hydrogen-like model with r²SCAN's band mass", "above_valence_band_eV": 2.19, "below_conduction_band_eV": 0.04, "kind": "shallow donor"}]}}, "DD-RSH-CAM": {"method": {"name": "DD-RSH-CAM supercell at one k-point, with the atoms relaxed from where r²SCAN left them after a search in PBEsol, and corrected for its size, with r²SCAN's changes of energy in a larger supercell of 144 atoms", "program": "Our DFT code, after the semilocal runs in VASP 6.6.1, with our own scripts for the search, the relaxations and the size correction", "known_error": "As it's run here, 20 levels of single donors were 0.15 eV from measured ones on average, or 50% of their mean depth, and mostly too deep. The tests of the method as it's run here weren't blind: the calculation, and our rules for which values count, were refined after results on those cases had been seen, though nothing was fitted to them. With an earlier build of VASP, no larger supercell and the atoms held, a blind test missed our pass mark on 17 donors, whose depths were 0.19 eV from measured ones on average (79% of the mean depth)."}, "values": {"host_band_gap_eV": 2.44, "stable_charges": [1, 0], "further_charges_may_be_stable": true, "transition_levels": [{"charges": "+1/0", "rests_on": "a hydrogen-like model with r²SCAN's band mass", "above_valence_band_eV": 2.4, "below_conduction_band_eV": 0.04, "kind": "shallow donor"}]}}}, "agreement": "The functionals r²SCAN, HSE06 and DD-RSH-CAM agree that this defect can turn positive (a donor level), and that it is stable at a charge of +1 and 0. A level counts here however deep it is, and needn't dope the crystal. Further charges may be stable in each. The one level that can be compared is (+1/0): r²SCAN, HSE06 and DD-RSH-CAM make it shallow by the same hydrogen-like model, and differ by under 1% of the gap. These results aren't independent: the hybrids start from r²SCAN's structures and spins, or from each other's, and try no other charge, and r²SCAN takes HSE06's band edges.", "formation_energy_from_the_elements_in_mid_gap": {"about": "The guest comes from its element at 0 K, and any atom that it replaces returns to its own, so no compound limits their chemical potentials. The Fermi level is in the middle of HSE06's gap, and each method has its own lowest charge there. The elements have r²SCAN's structures and magnetic orders in each method, but for weak moments and moves worth under 0.05 eV, and any change that r²SCAN found in a larger supercell is added in each. Unless it's noted otherwise, the r²SCAN and rev-vdW-DF2 values are VASP's, shifted by our DFT code's difference from it on single points in r²SCAN. The HSE06 value comes from the same code and supercells as its levels, with no dispersion forces. The rev-vdW-DF2 value comes from single points in VASP on r²SCAN's structures and spins, at each charge within 0.5 eV of the lowest in r²SCAN. HSE06's and rev-vdW-DF2's formation energies haven't been checked against measurements.", "r²SCAN": {"program": "VASP, shifted towards our DFT code", "charge": 1, "energy_eV": 2.64}, "HSE06": {"program": "our DFT code", "charge": 1, "energy_eV": 2.55, "by_charge_with_fermi_level_at_valence_band_top_eV": {"+1": 1.44}}, "rev-vdW-DF2": {"program": "VASP, shifted towards our DFT code", "charge": 1, "energy_eV": 2.81}, "agreement": {"on_the_sign": "they agree", "spread_eV": 0.26, "spread_as_percent_of_the_mean_size": 10}}, "explaining_quantities": {"about": "These are for the first supercell, and the charges that came out stable, except those whose energy is only an estimate. Each functional relaxes from the last one's structure, and stops once it's predicted to gain under 8 meV more (16 in r²SCAN, after its first step), so distances may be a few hundredths of an Å off its own minimum, or still the last one's. One k-point can split bonds that should be equal, by as much as 6% for a soft centre in a narrow gap, and so a splitting of that size doesn't show a real distortion. A guest's move off its site may be false too. Orbitals are Kohn–Sham ones at the supercell's one k-point, which misses the band edges, and count from that functional's own valence-band top with no correction for the cell's charge, so they aren't transition levels. The nearest atoms needn't all be bonded.", "host_band_edges_on_r²SCAN's_structure_with_the_mean_potentials_aligned": {"r²SCAN": {"valence_band_top_eV": 0.0, "conduction_band_bottom_eV": 1.72}, "HSE06": {"valence_band_top_eV": -0.49, "conduction_band_bottom_eV": 1.74}}, "host_static_permittivity_in_r²SCAN_principal_values": [9.9, 9.9, 9.9], "r²SCAN": {"moments_and_shares": "within VASP's atomic spheres", "nearest_atoms_of_the_replaced_atom_Å": {"Si": [1.89, 1.89, 1.89, 1.89]}, "by_charge": {"+1": {"nearest_atoms_Å": {"Si": [2.18, 2.18, 2.18, 2.18]}, "guest_off_its_site_Å": 0.0, "largest_move_of_a_host_atom_Å": 0.29, "the_cell's_moment_μB": 0, "highest_filled_orbital": {"eV": -0.13, "percent_on_the_guest": 5}, "lowest_empty_orbital": {"eV": 2.23, "percent_on_the_guest": 5}}}}, "HSE06": {"moments_and_shares": "Hirshfeld's and Voronoi's, in our DFT code", "nearest_atoms_of_the_replaced_atom_Å": {"Si": [1.89, 1.89, 1.89, 1.89]}, "by_charge": {"+1": {"nearest_atoms_Å": {"Si": [2.19, 2.19, 2.19, 2.2]}, "guest_off_its_site_Å": 0.0, "largest_move_of_a_host_atom_Å": 0.31, "the_cell's_moment_μB": 0, "highest_filled_orbital": {"eV": -0.13, "percent_on_the_guest": 4}, "lowest_empty_orbital": {"eV": 2.74, "percent_on_the_guest": 2}}}}, "DD-RSH-CAM": {"moments_and_shares": "Hirshfeld's and Voronoi's, in our DFT code", "nearest_atoms_of_the_replaced_atom_Å": {"Si": [1.89, 1.89, 1.89, 1.89]}, "by_charge": {"+1": {"nearest_atoms_Å": {"Si": [2.2, 2.2, 2.2, 2.2]}, "guest_off_its_site_Å": 0.0, "largest_move_of_a_host_atom_Å": 0.31, "the_cell's_moment_μB": 0, "highest_filled_orbital": {"eV": -0.13, "percent_on_the_guest": 5}, "lowest_empty_orbital": {"eV": 2.98, "percent_on_the_guest": 2}}}}}, "structure": {"host": {"relaxed_in": "r²SCAN", "relaxed_by": "our DFT code", "cell": {"a": 4.357}, "sites": [["Si", "4a", 0, 0, 0], ["C", "4c", 0.25, 0.25, 0.25]], "starting_structure": "a measured one from the Crystallography Open Database"}, "defect_in_r²SCAN": {"supercell_vectors_Å": [[0.0, -4.357, 8.713], [8.713, 0.0, 4.357], [-4.357, 8.713, 0.0]], "the_16_nearest_atoms_from_the_guest_by_charge_Å": {"+1": [["Si", -1.26, -1.26, -1.25], ["Si", 1.25, 1.26, -1.26], ["Si", -1.26, 1.26, 1.26], ["Si", 1.26, -1.26, 1.26], ["C", 2.22, 0.0, -2.22], ["C", 0.0, 2.22, 2.22], ["C", 2.22, 2.22, 0.0], ["C", -2.22, -2.22, 0.0], ["C", -0.01, -2.23, -2.22], ["C", -2.22, 0.01, 2.23], ["C", 2.22, -2.23, 0.0], ["C", 2.23, 0.0, 2.22], ["C", 0.0, -2.22, 2.23], ["C", 0.0, 2.22, -2.23], ["C", -2.22, 2.23, 0.0], ["C", -2.23, 0.0, -2.22]]}}}, "notes": {"on all the methods": ["Charges from +1 to −1 were calculated, in a supercell of 72 atoms whose images lie 9.7 Å apart. There, at one mean-value k-point, away from Γ, VASP relaxed 13 defect structures with PBEsol, and then, with r²SCAN, the best at each charge that the defect held. A relaxation stops, often at its first step in the second functional, once it is predicted to gain under 4 meV more in the first or 8 meV in the second (16 after its first step), and that gain is counted. One that runs out of steps may have up to 50 meV left. The size correction (after Kumagai and Oba) uses a static permittivity of 9.9. Of the structures in PBEsol, 4 began from random distortions, at a charge of +1. Where PBEsol left other forms near the best there, the lowest few were relaxed in r²SCAN too. That stage found no clearly lower state that is counted.", "At a charge of −1 the extra electrons spread widely from each of the search's usual starting structures that settled in PBEsol, whose conduction band lies too low. So three distorted starting structures were relaxed again at a k-point where that band lies 0.87 eV higher. None gave a settled structure with those electrons localised in the gap. A DX centre isn't ruled out.", "Only the nearest neighbours are listed, so longer bonds may be left out.", "Every value leaves out spin–orbit coupling, which in r²SCAN hardly changes the host's gap.", "The host was relaxed with its symmetry kept. On a coarser k-mesh that both codes took, VASP's gap with the supercell's PAW files differs from our DFT code's in HSE06 by +0.004 eV (+0.2%), and in DD-RSH-CAM by +0.025 eV (+1.0%).", "DD-RSH-CAM's share of exact exchange comes from the electronic permittivity in r²SCAN, and wasn't made self-consistent. Fitted to the screening in the random-phase approximation on r²SCAN's bands, its inverse range is 1.45 Å⁻¹.", "The search can still miss a lower structure. In 91 settled defects of a random sample, twelve further random starting structures at each charge that they held lowered the least energy at some Fermi level by over 0.1 eV in 11, in r²SCAN's first supercell. The median of those falls was 0.4 eV (17% of the gap), and the largest 1.9 eV. Counting unstable charges too, 27 of 424 states fell by over 0.1 eV. This record's values include no such further random structures.", "To scale any error here, 0.1 eV is 4.5% of this crystal's gap in HSE06. The tests and other runs of ours that the methods' notes cite mostly used earlier builds of the programs."], "on r²SCAN": ["Aligned by the mean electrostatic potential, HSE06's valence-band top lies 0.49 eV below r²SCAN's, and its conduction-band bottom 0.01 eV above r²SCAN's, whose gap is 1.72 eV with the supercell's settings. Unless it is said below, a deep level stays put while those edges move, so its depth changes by that edge's shift.", "With r²SCAN, VASP also relaxed the states that are stable or nearly so in a larger supercell, of 144 atoms whose images lie 12.7 Å apart, and corrected them likewise. That changed their energies by −0.07 eV at +1. The results include those changes, while the structures are the first cell's. Any other charge takes the change of the nearest one that was repeated. Counting from the valence-band top, the first cell alone gave (+1/0) shallow, about 0.041 eV from the conduction-band bottom by a hydrogen-like model.", "The level (+1/0) is shallow: no deeper state of its electron was found by a search that began in PBEsol, and a hydrogen-like model with a calculated band mass of 0.29 free-electron masses binds it by roughly 0.041 eV.", "At a charge of +1, it has 4 Si at 2.18 Å, where C had 4 Si at 1.89 Å.", "The supercell's shape and volume were held, and the strain around this As reaches its images, so the formation energies may be too high or too low.", "The chemical potentials rest on energies at 0 K in r²SCAN, by our DFT code, of the elements, the host and any competing phases, each relaxed within its symmetry and searched for lower magnetic states in small cells. Those phases were picked from lists of known and predicted crystals by earlier calculations and learned potentials' estimates, so one may have been missed. Unmeasured cells that seem to be only the host with a little of the guest weren't counted.", "The formation energy depends only on the difference between the two chemical potentials, and other pairs may give the same.", "The potentials depend on a compound of which our lists have no measured structure. If it isn't really so stable, the defect would usually cost less."], "on HSE06": ["Our DFT code then relaxed the perfect cell and two of the defect's structures in HSE06, on the same lattice. The perfect cell's atoms hardly moved. The valence-band top is the perfect cell's highest level, moved by HSE06's step from its k-point to the true top, and the gap of 2.2 eV is HSE06's by our DFT code.", "At each structure's end our DFT code searched for a lower electronic state, with the net spin free. The atoms were held in that search, so it can miss a state that is lower only once they have moved. For the states that count it found none more than 0.03 eV lower.", "With r²SCAN, VASP also relaxed the states that are stable or nearly so in a larger supercell, of 144 atoms whose images lie 12.7 Å apart, and corrected them likewise. That changed their energies by −0.07 eV at +1. HSE06 wasn't run in that cell, and its energies at those charges are given the same changes. Any other charge takes the change of the nearest one that was repeated.", "As the Fermi level rises through the gap, the defect's charge goes from +1 to 0. (+1/0) is shallow: no deeper state of its electron was found, and a hydrogen-like model with a calculated band mass of 0.29 free-electron masses binds it by roughly 0.041 eV. No negative state was found to be stable in the gap.", "Counting from the valence-band top, the study from r²SCAN's energies, in the same gap, has (+1/0) shallow, about 0.041 eV from the conduction-band bottom by a hydrogen-like model.", "At a charge of +1, it has 4 Si at 2.19 Å, where C had 4 Si at 1.89 Å.", "In HSE06 some of the charge is in a band at a charge of 0, so that state is left out.", "The defect's own relaxation in HSE06 gained 0.02 eV at +1.", "These further numbers aren't settled. A state at a charge of 0 isn't counted, since some of the charge is in a band. If it is counted, then by HSE06's own states, at +1 and 0, (+1/0) lies 0.15 eV inside the conduction band. The energy of so spread an electron depends on the cell. At its one k-point, the perfect crystal's lowest empty level lies 0.73 eV above the conduction-band bottom, and the electron gains up to 0.18 eV by exchange with itself.", "A shallow level's depth isn't the hybrid's own, since the model takes the mass and permittivity that the study in r²SCAN used."], "on DD-RSH-CAM": ["Our DFT code then relaxed the perfect cell and two of the defect's structures in DD-RSH-CAM, on the same lattice. The perfect cell's atoms hardly moved. The valence-band top is the perfect cell's highest level, moved by DD-RSH-CAM's step from its k-point to the true top, and the gap of 2.4 eV is DD-RSH-CAM's by our DFT code. DD-RSH-CAM's share of exact exchange falls from 100% at short range to 15% at long range, which is the inverse of the crystal's electronic permittivity, and is half way between at 0.3 Å.", "At each structure's end our DFT code searched for a lower electronic state, with the net spin free. The atoms were held in that search, so it can miss a state that is lower only once they have moved. For the states that count it found none more than 0.03 eV lower.", "With r²SCAN, VASP also relaxed the states that are stable or nearly so in a larger supercell, of 144 atoms whose images lie 12.7 Å apart, and corrected them likewise. That changed their energies by −0.07 eV at +1. DD-RSH-CAM wasn't run in that cell, and its energies at those charges are given the same changes. Any other charge takes the change of the nearest one that was repeated.", "As the Fermi level rises through the gap, the defect's charge goes from +1 to 0. (+1/0) is shallow: no deeper state of its electron was found, and a hydrogen-like model with a calculated band mass of 0.29 free-electron masses binds it by roughly 0.041 eV. No negative state was found to be stable in the gap.", "Counting from the valence-band top, the study from r²SCAN's energies, in HSE06's gap of 2.2 eV, has (+1/0) shallow, about 0.041 eV from the conduction-band bottom by a hydrogen-like model.", "At a charge of +1, it has 4 Si at 2.20 Å, where C had 4 Si at 1.89 Å.", "In DD-RSH-CAM some of the charge is in a band at a charge of 0, so that state is left out.", "The defect's own relaxation in DD-RSH-CAM gained 0.02 eV at +1.", "These further numbers aren't settled. A state at a charge of 0 isn't counted, since some of the charge is in a band. If it is counted, then by DD-RSH-CAM's own states, at +1 and 0, (+1/0) lies 0.01 eV inside the conduction band. The energy of so spread an electron depends on the cell. At its one k-point, the perfect crystal's lowest empty level lies 0.74 eV above the conduction-band bottom, and the electron gains up to 0.31 eV by exchange with itself.", "A shallow level's depth isn't the hybrid's own, since the model takes the mass and permittivity that the study in r²SCAN used."]}, "run_times": ["HSE06 single point, with a search for lower states, in our DFT code (72 atoms): 85 s on 8 vCPUs (AMD EPYC).", "HSE06 relaxation, with a search for lower states, in our DFT code (72 atoms): 34 s on 8 vCPUs (AMD EPYC).", "HSE06 band edges of the host in our DFT code (2 atoms): 5 s on 16 vCPUs (AMD EPYC).", "HSE06 relaxation, with a search for lower states, in our DFT code, 2 runs (72 atoms): 15 to 18 s each on one H200.", "DD-RSH-CAM single point, with a search for lower states, in our DFT code (72 atoms): 107 s on 8 vCPUs (AMD EPYC).", "DD-RSH-CAM relaxation, with a search for lower states, in our DFT code (72 atoms): 48 s on 8 vCPUs (AMD EPYC).", "DD-RSH-CAM band edges of the host in our DFT code (2 atoms): 7 s on 16 vCPUs (AMD EPYC).", "DD-RSH-CAM relaxation, with a search for lower states, in our DFT code, 2 runs (72 atoms): 20 to 29 s each on one H200.", "HSE06 single point of a reference in our DFT code, 2 runs (2 to 4 atoms): 16 to 54 s each on 8 vCPUs (AMD EPYC).", "r²SCAN single point, with a search for lower states, in our DFT code, 2 runs (72 atoms): 32 to 36 s each on 8 vCPUs (AMD EPYC, Intel Xeon).", "r²SCAN single point of a reference in our DFT code, 2 runs (2 to 4 atoms): 4 to 5 s each on 8 vCPUs (AMD EPYC)."]}